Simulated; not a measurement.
{"formula": "TiVMoO6", "space_group": "P4_2nm", "property": "band gap", "method": {"name": "HSE06, without phonons or spin–orbit coupling", "program": "dft", "known_error": "In our tests on 44 magnetic insulators of 3d metals, HSE06 missed the measured gap, mostly an edge of absorption, by 0.7 eV on average, and was usually too wide."}, "notes": ["HSE06's band edges were sought on its k-mesh, at points where the ground state's bands lie at or near their edges, and where its own levels pointed to a narrower gap. So a place that symmetry doesn't fix is usually taken from those bands, and is only rough.", "An atomic sphere holds only a third to three quarters of a 4d or 5d ion's spin.", "Coordinates of k are in the reciprocal axes of the conventional cell.", "The remaining notes are on the crystal's structure and ground state.", "The gap in r²SCAN+U may be too narrow, but a U on Mo or W can also open a gap in a crystal that is really a metal.", "r²SCAN+U can choose the wrong magnetic order, or give one to a crystal that really has none."], "caution": "Some of these results are doubtful; see the notes after them.", "values": {"band_gap_eV": 1.67, "gap_type": "indirect", "valence_top_at": "Z", "conduction_bottom_at": "near k = (0.24, 0.24, 0)", "least_direct_gap_eV": 1.72, "least_direct_gap_at": "near k = (0.2, 0.2, 0)", "sizes_of_the_largest_moments_within_atomic_spheres_μB": {"V": 1.49, "Mo": 0.55}}, "structure": {"cell": {"a": 4.593, "c": 9.11}, "sites": [["Ti", "2a", 0, 0, 0], ["V", "2a", 0, 0, 0.3391], ["Mo", "2a", 0, 0, 0.6692], ["O", "4c", 0.1965, 0.1965, 0.8437], ["O", "4c", 0.2014, 0.2014, 0.5073], ["O", "4c", 0.2053, 0.2053, 0.1731]], "relaxed_in": "r²SCAN+U (U = 1.4 eV on Ti, 1 eV on V and 2.7 eV on Mo)", "starting_structure": "a calculated one from the Alexandria database"}, "ground_state": {"method": "r²SCAN+U", "program": "dft", "energy_above_hull_meV_per_atom": 29, "band_gap_eV": 0.64, "magnetic_order": "antiferromagnetic"}, "notes_on_the_results": {"notes": ["HSE06 can hold up moments and open a false gap in a compound of a 4d or 5d metal that is really a metal, as many ruthenates and molybdates are."]}, "run_times": {"this_property": ["HSE06 single point with band energies (18 atoms, 75 k-points, bands at 8 k-points, spin-polarised): 81 s on 16 vCPUs (AMD EPYC)."]}}